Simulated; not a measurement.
{"material": "amorphous Ge₂₃Se₄₆S₃₁", "nominal_atomic_percent": {"Ge": 23.0, "S": 31.0, "Se": 46.0}, "how_its_cells_were_made": "A learned potential (a NEP) cooled 6 melts of about 100 atoms (starting temperature 1200 K) at 0.7 K/ps, under 0.3 GPa, and another, PET-MAD, annealed them. VASP, in r²SCAN+rVV10 without spin, then relaxed each glass's atoms and volume at 0 K. The melts were cooled under a load, which was chosen to bring six trial glasses near their measured densities. So fast a quench leaves more disorder than a real glass has, and the composition may really crystallise or unmix.", "cell": "Number 4 of 6. One cell's values scatter about the glass's.", "atoms_in_the_cell": {"Ge": 23, "S": 31, "Se": 46}, "structure": {"method": "A learned potential's quench, last relaxed in r²SCAN+rVV10 by our DFT code.", "cubic_cell_side_angstrom": 14.526, "positions_angstrom": {"Ge": [[5.78, 7.99, 10.66], [7.82, 10.76, 4.42], [11.74, 5.71, 6.58], [12.71, 0.85, 1.53], [5.73, 8.11, 5.2], [14.49, 4.67, 4.24], [11.86, 4.19, 9.69], [3.82, 11.94, 11.95], [14.08, 12.06, 4.92], [1.78, 5.25, 1.49], [8.41, 4.54, 1.91], [14.14, 1.03, 4.63], [8.18, 5.51, 4.74], [5.73, 13.58, 13.64], [7.77, 1.55, 12.86], [8.38, 8.89, 12.82], [11.38, 10.23, 3.72], [11.57, 9.44, 13.46], [10.83, 6.57, 11.91], [12.46, 9.38, 6.89], [9.34, 1.96, 10.32], [12.91, 12.73, 13.84], [13.76, 0.73, 12.79]], "S": [[11.81, 8.49, 11.44], [9.26, 6.9, 13.44], [13.43, 10.64, 13.42], [0.38, 13.89, 5.93], [4.54, 3.41, 9.64], [5.07, 5.46, 1.72], [5.59, 1.22, 13.15], [3.08, 9.84, 11.99], [5.23, 2.43, 7.97], [10.97, 8.79, 5.35], [14.42, 4.23, 2.07], [0.56, 1.7, 11.3], [7.66, 9.03, 5.82], [11.93, 1.08, 4.87], [13.47, 5.14, 10.95], [11.56, 2.17, 10.58], [5.98, 11.52, 8.1], [3.03, 13.13, 10.19], [11.88, 12.21, 4.65], [6.8, 13.05, 7.12], [5.59, 13.97, 4.04], [0.39, 13.7, 13.93], [8.15, 3.44, 3.86], [6.07, 6.44, 9.09], [12.43, 3.83, 7.59], [0.18, 0.67, 2.52], [12.94, 2.17, 14.27], [12.37, 5.14, 12.7], [9.66, 10.64, 13.39], [1.56, 6.2, 4.7], [12.1, 13.91, 12.11]], "Se": [[3.85, 9.27, 10.0], [6.18, 12.19, 11.78], [9.33, 10.52, 2.6], [0.09, 10.14, 6.22], [6.4, 0.47, 2.26], [8.95, 1.82, 7.98], [7.94, 9.01, 10.5], [11.61, 8.02, 0.87], [2.76, 11.53, 3.77], [12.24, 5.45, 4.31], [5.4, 8.65, 2.93], [8.68, 14.48, 11.36], [12.97, 7.28, 7.88], [13.02, 9.35, 2.21], [11.36, 10.77, 8.49], [10.0, 5.66, 9.88], [1.48, 5.74, 13.71], [8.82, 6.7, 2.81], [9.34, 5.91, 6.78], [11.69, 13.22, 1.25], [8.12, 3.53, 11.62], [9.02, 1.52, 0.41], [4.21, 11.05, 6.73], [4.07, 5.46, 8.97], [8.58, 12.54, 5.78], [3.4, 13.84, 4.21], [2.22, 2.03, 12.77], [7.23, 3.34, 7.58], [5.91, 5.78, 5.45], [5.51, 7.07, 12.83], [3.97, 8.74, 6.7], [3.57, 3.87, 2.17], [11.33, 2.13, 2.99], [6.35, 8.91, 14.02], [1.75, 7.26, 2.78], [10.07, 3.66, 0.46], [0.66, 11.74, 2.82], [6.56, 4.53, 0.41], [1.69, 11.84, 9.04], [3.53, 12.91, 14.13], [5.79, 10.96, 3.19], [7.36, 13.36, 0.83], [2.91, 4.25, 12.61], [12.63, 12.72, 8.43], [14.18, 12.5, 10.15], [0.81, 2.88, 5.54]]}}, "density": {"method": "The volume that VASP's r²SCAN+rVV10 gave after the learned potential's quench.", "known_error": "It was about 4% under the measured density in 32 chalcogenide glasses and films.", "g_per_cm3": 3.41}, "thermal_conductivity": {"method": "Calculated by the harmonic theory of Allen and Feldman, in r²SCAN+rVV10 without spin, by our plane-wave PAW DFT code. That relaxed the cell's atoms again at its volume, to 0.003 eV/Å, and found its force constants by perturbation theory, at 300 eV and Γ. They were interpolated to 4×4×4 wavevectors, with the long-ranged forces of the Born charges. A mode's diffusivity sums its couplings to the others by the heat flux, and we gave that sum's delta function a Gaussian's standard deviation of 0.48 meV, which is four spacings of the lower half of the modes. The modes have Bose–Einstein statistics, and the structure is frozen at every temperature. Anharmonicity, the long free paths of sound waves, any electrons' heat and a film's interfaces are left out.", "known_error": "It usually reads low, and it failed its check on changes. For about 35 chalcogenide glasses and films at room temperature, it gave a median of about 0.75 of the measured value, and 0.6 to 1.15 for eight in ten. Most bulk selenides read about 0.7, as did Ge₂Sb₂Te₅, the best-measured film, while one laboratory's films and two Te-rich glasses mostly read high. It followed the changes among bulk Ge–Ga–Se glasses, but among like tellurides it did worse than assuming none. Other temperatures are unchecked, and many such glasses soften or crystallise below 600 K.", "at_300_k_w_per_m_k": 0.125, "along_x_y_and_z_at_300_k_w_per_m_k": [0.122, 0.135, 0.119], "by_temperature_w_per_m_k": {"100 K": 0.111, "150 K": 0.119, "200 K": 0.122, "250 K": 0.124, "300 K": 0.125, "400 K": 0.127, "500 K": 0.127, "600 K": 0.128}}, "dielectric_response": {"method": "Perturbation theory in r²SCAN+rVV10 by our DFT code, on one shifted k-point, with the ions' part from the harmonic modes at Γ. One soft mode can dominate that part in a cell.", "known_error": "These weren't checked against measurements, and defect levels in a quenched cell's gap can inflate them. In 99 chalcogenide cells the electronic constant was a median 6% above that of a method in VASP, and the static one 9%.", "electronic_dielectric_constant": 5.08, "static_dielectric_constant": 6.32, "mean_born_charges_e": {"Ge": 2.34, "S": -0.97, "Se": -0.52}}, "run_times": ["r²SCAN+rVV10 relaxation, perturbation theory with a field and Allen–Feldman sums in our DFT code (100 atoms): 817 s on 16 vCPUs (AMD EPYC)."]}